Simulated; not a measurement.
{"formula": "SmMnSbO", "space_group": "P4/nmm", "property": "magnetic ground state among collinear orders", "method": {"name": "r²SCAN", "program": "our DFT code", "known_error": "On insulators without a U in our tests, it told rightly whether a magnet has a net moment or is an antiferromagnet in 124 of 135, missed measured ordered moments by 0.4 μB on average, and gave an order to 9 of 22 that really have none. Its competing phases and elements may have used one too. Put on one zero, their energies agreed within 0.13 meV per atom in nine of ten, but about one magnetic run in fifty ended in another state."}, "notes": ["The moments are spins alone, and a site's is that within a sphere whose radius is about 0.4 of its atom's shortest bond.", "The values with spin–orbit coupling rest on a further run, with no atom moved and the spins started along c. All the others leave it out. That run, and the one without it on the same k-points, are VASP's in r²SCAN, since our DFT code can't add it with our PAW files that hold 4f electrons in the core. VASP's hold them there too.", "Sm is calculated as trivalent, with its 4f electrons held in the core, so their moment and levels are left out. Its PAW file is pslibrary's, regenerated with an added f projector that was set by agreement with VASP.", "Sm's empty 4f level may really lie below the conduction band, and narrow the gap.", "The ground state's values with spin–orbit coupling are our DFT code's without it, plus the changes that VASP finds in r²SCAN, since our DFT code can't add it with our PAW files that hold 4f electrons in the core."], "caution": "Some of these results are doubtful; see the notes after them.", "structure": {"origin_choice": 2, "cell": {"a": 4.135, "c": 9.51}, "sites": [["Sm", "2c", 0.25, 0.25, 0.3866], ["Mn", "2a", 0.75, 0.25, 0], ["Sb", "2c", 0.25, 0.25, 0.8154], ["O", "2b", 0.75, 0.25, 0.5]], "relaxed_in": "r²SCAN", "starting_structure": "a calculated one from the Materials Project"}, "values": {"magnetic_order_without_4f_moments": "antiferromagnetic", "kind_of_order_is_decided_in_this_method": true, "net_moment_without_4f_moments_μB_per_formula_unit": 0.0, "site_moments_without_4f_moments_μB": {"Mn": [4.01, -4.01]}, "with_spin_orbit": {"sizes_of_spin_moments_without_4f_moments_μB": {"Mn": 4.01}}, "without_it_on_the_same_k_points": {"sizes_of_spin_moments_without_4f_moments_μB": {"Mn": 4.01}}, "list_of_orders": [{"order": "the ground state's order (spins opposed in all of the Mn–Mn pairs at 2.92 Å, none at 4.13 Å and none at 9.62 Å)", "energy_meV_per_magnetic_atom": -344}, {"order": "spins opposed in all of the Mn–Mn pairs at 2.92 Å, none at 4.13 Å and all at 9.62 Å", "energy_meV_per_magnetic_atom": -344}, {"order": "spins opposed in half of the Mn–Mn pairs at 2.92 Å, all at 4.13 Å and all at 9.62 Å", "energy_meV_per_magnetic_atom": -271}, {"order": "spins opposed in half of the Mn–Mn pairs at 2.92 Å, all at 4.13 Å and none at 9.62 Å", "energy_meV_per_magnetic_atom": -270}, {"order": "parallel spins", "energy_meV_per_magnetic_atom": 0}]}, "ground_state": {"method": "r²SCAN", "program": "our DFT code", "energy_above_hull_meV_per_atom": 0}, "notes_on_the_results": {"notes": ["By their coarse meshes of k-points, the list's energies can be several meV off.", "Spins are opposed in all of the Mn–Mn pairs at 2.92 Å and in none at 4.14 Å. The spins form alternating (100) layers, 2.1 Å apart.", "This is the lowest state found from nine collinear starts. The list's distances and energies, per Mn, are from rougher runs with fewer k-points, on the structure relaxed from parallel spins. With the two compared states relaxed and with the full k-points, this state lies 348 meV per Mn below parallel spins. The list leaves out further states, from −217 up. In the list, the state at 0 is a metal.", "Without a U, the gap in r²SCAN of a compound with moments on an open d shell can be several times too narrow."]}}